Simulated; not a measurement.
{"formula": "Ti3SeBr7", "space_group": "P3", "property": "magnetic ground state among collinear orders", "method": {"name": "r²SCAN+U+rVV10 (U = 1.4 eV on Ti)", "program": "dft", "known_error": "On oxides and halides with a U in our tests, it told rightly whether a magnet has a net moment or is an antiferromagnet in 158 of 184, missed measured ordered moments by 0.3 μB on average, and gave an order to 10 of 11 that really have none. Its competing phases and elements may have used any of our builds. Put on one zero, their energies agreed within 0.13 meV per atom in nine of ten, but about one magnetic run in fifty ended in another state."}, "notes": ["The moments are spins alone, and a site's is that within a sphere whose radius is about 0.4 of its atom's shortest bond.", "In our tests on five chlorides and bromides, the gap in r²SCAN with a U was up to 1.5 eV too narrow.", "A U can give moments to a compound with one d electron that really has none, as it does the metal SrVO₃, and VO₂, whose ions really pair.", "With a U, an order of the d orbitals can distort a crystal far more than it really does."], "caution": "Some of these results are doubtful; see the notes after them.", "structure": {"cell": {"a": 7.439, "c": 6.203}, "sites": [["Ti", "3d", 0.1579, 0.3171, 0], ["Se", "1a", 0, 0, 0.2451], ["Br", "1b", "1/3", "2/3", 0.7515], ["Br", "3d", 0.0059, 0.4996, 0.2282], ["Br", "3d", 0.3277, 0.1712, 0.7515]], "relaxed_in": "r²SCAN+U+rVV10 (U = 1.4 eV on Ti)", "starting_structure": "a calculated one, made by putting other elements into a structure from the Materials Project or the Crystallography Open Database and relaxing it with the learned potential PET-OMat"}, "values": {"magnetic_order": "ferromagnetic", "kind_of_order_is_decided_in_this_method": false, "net_moment_μB_per_formula_unit": 3.0, "magnetisation_T": 0.12, "site_moments_μB": {"Ti": 0.88, "Se": -0.03}, "list_of_orders": [{"order": "spins opposed in 2/3 of the Ti–Ti pairs at 3.55 Å, all at 6.18 Å and 1/3 at 6.45 Å", "energy_meV_per_magnetic_atom": -0.6}, {"order": "spins opposed in 2/3 of the Ti–Ti pairs at 3.55 Å, none at 6.18 Å and 1/3 at 6.45 Å", "energy_meV_per_magnetic_atom": -0.6}, {"order": "spins opposed in 2/3 of the Ti–Ti pairs at 3.55 Å, none at 6.18 Å and 2/3 at 6.45 Å", "energy_meV_per_magnetic_atom": 0.0}, {"order": "parallel spins", "energy_meV_per_magnetic_atom": 0}]}, "ground_state": {"method": "r²SCAN+U+rVV10", "program": "dft", "energy_above_hull_meV_per_atom": 10}, "notes_on_the_results": {"notes": ["By their coarse meshes of k-points, the list's energies can be several meV off.", "The crystal's relaxation began in space group P3m1 with 11 atoms in the primitive cell, and didn't keep that symmetry.", "The magnetic order is undecided, since an order that lay near or below parallel spins in rougher runs has no final run on this structure. The values are for the lowest that has one.", "This is the lowest state found from 16 collinear starts. The list's distances and energies, per Ti, are from rougher runs with fewer k-points, on the structure to which parallel spins first relaxed. With the two compared states relaxed and with the full k-points, the best other state lies 5.3 meV per Ti higher. The list leaves out further states, from +0.4 up.", "Parallel spins gain 13.8 meV per Ti by a distortion that changes the crystal's symmetry, to which an opposed order led.", "Another order, which lay 0.6 meV per Ti below parallel spins in the rougher runs, has no final run on this state's structure. So their lead may be smaller.", "The electrons with a U may settle in several states, and this is the lowest that a search found in this cell. The orbitals with a U have less symmetry than the starting structure, and the atoms were free to follow."]}}